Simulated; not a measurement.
{"formula": "CuRuF5", "space_group": "Imm2", "property": "phonon spectrum", "method": {"name": "harmonic phonons by finite displacements in r²SCAN", "program": "Our DFT code for the forces and phonopy 4.13 for the interpolation, with our own scripts for the force constants and sums", "known_error": "In our tests of r²SCAN, 11 of 136 crystals with a measured structure had an imaginary mode, and in 7 crystals whose lowest mode was at 20i to 73i cm⁻¹, VASP's lay within 9 cm⁻¹ of it."}, "notes": ["The force constants are from frozen waves at 5 distinct wavevectors, on a superlattice that is at least 7 Å across.", "The electrons are smeared by 0.15 eV, which weakens any anomaly that comes from the Fermi surface.", "The zone's boundary is listed only where a wave doubles the cell.", "The k-points can move a metal's low modes far: in our tests a denser mesh raised one by half in one metal, and made a large imaginary one real in another.", "The spectrum is that of this magnetic state, and weak moments that the real metal lacks could hide an instability.", "The dispersion's lines are in the reciprocal axes of the conventional cell, and run from Γ up to the wave that doubles the primitive cell. A point with * is interpolated, which is least sure for the lowest branches, and can make a real mode imaginary. On a superlattice under 10 Å across, a low mode with * can be off by half or more, as one was in our test of HfVGe.", "A negative frequency is an imaginary one.", "Wavevectors q are in the reciprocal axes of the conventional cell. After ≡ comes the shortest equivalent one.", "The remaining notes are on the crystal's structure and ground state.", "Without a U, r²SCAN can turn an insulating oxide or halide with moments into a metal.", "r²SCAN can give a metal moments that are too large, or that the real one lacks, and can choose the wrong order."], "caution": "Some of these results are doubtful; see the notes after them.", "values": {"has_imaginary_modes": true, "most_imaginary_frequency_cm-1": -126, "most_imaginary_at": "q = (1/2, 0, 1/2)", "highest_frequency_cm-1": 656, "optical_frequencies_at_gamma_cm-1": [-57, 54, 82, 95, 107, 127, 138, 196, 216, 217, 220, 289, 314, 500, 513, 576, 591, 611], "frequencies_at_zone_boundary_cm-1": {"q = (1/2, 0, 1/2)": [-126, -107, 53, 64, 84, 87, 119, 145, 187, 197, 198, 210, 232, 242, 323, 373, 456, 533, 579, 592, 654], "q = (0, 1/2, 1/2)": [-126, -98, 41, 57, 85, 95, 134, 160, 184, 192, 195, 216, 232, 248, 263, 369, 507, 517, 549, 576, 656], "q = (1/2, 1/2, 0)": [-38, 43, 68, 83, 95, 100, 118, 122, 164, 169, 196, 204, 217, 253, 255, 276, 479, 535, 574, 588, 611], "q = (0, 0, 1) ≡ (0, 1, 0)": [47, 63, 73, 75, 76, 87, 95, 109, 117, 136, 180, 197, 201, 210, 298, 341, 516, 517, 551, 595, 611]}, "dispersion_cm-1": {"(ζ, 0, 0)": {"ζ = 0": [-57, 0, 0, 0, 54, 82, 95, 107, 127, 138, 196, 216, 217, 220, 289, 314, 500, 513, 576, 591, 611], "ζ = 1/4*": [-40, -37, -5, 46, 74, 84, 106, 122, 137, 139, 202, 210, 215, 224, 280, 318, 482, 529, 576, 588, 611], "ζ = 1/2*": [-40, 23, 53, 57, 89, 92, 106, 122, 136, 174, 197, 207, 209, 225, 271, 327, 472, 539, 572, 586, 611], "ζ = 3/4*": [9, 58, 58, 77, 81, 89, 108, 117, 136, 154, 185, 195, 203, 213, 289, 337, 485, 546, 552, 591, 611], "ζ = 1": [47, 63, 73, 75, 76, 87, 95, 109, 117, 136, 180, 197, 201, 210, 298, 341, 516, 517, 551, 595, 611]}, "(0, ζ, 0)": {"ζ = 0": [-57, 0, 0, 0, 54, 82, 95, 107, 127, 138, 196, 216, 217, 220, 289, 314, 500, 513, 576, 591, 611], "ζ = 1/4*": [-38, 19, 21, 55, 69, 81, 104, 111, 125, 144, 192, 208, 216, 233, 287, 296, 505, 514, 568, 594, 611], "ζ = 1/2*": [27, 42, 48, 66, 79, 84, 117, 120, 121, 170, 185, 188, 216, 242, 271, 294, 515, 516, 556, 597, 611], "ζ = 3/4*": [43, 56, 59, 77, 86, 88, 112, 116, 117, 148, 180, 189, 209, 212, 296, 320, 516, 520, 549, 596, 611], "ζ = 1": [47, 63, 73, 75, 76, 87, 95, 109, 117, 136, 180, 197, 201, 210, 298, 341, 516, 517, 551, 595, 611]}, "(0, 0, ζ)": {"ζ = 0": [-57, 0, 0, 0, 54, 82, 95, 107, 127, 138, 196, 216, 217, 220, 289, 314, 500, 513, 576, 591, 611], "ζ = 1/4*": [-81, -41, -41, 38, 50, 83, 88, 149, 157, 167, 198, 209, 215, 238, 316, 320, 500, 510, 558, 589, 636], "ζ = 1/2*": [-126, -105, 42, 48, 76, 89, 105, 147, 182, 189, 194, 213, 218, 241, 323, 368, 504, 507, 542, 589, 656], "ζ = 3/4*": [-84, -43, 56, 78, 89, 91, 96, 142, 152, 178, 183, 206, 211, 217, 324, 335, 512, 512, 542, 592, 635], "ζ = 1": [47, 63, 73, 75, 76, 87, 95, 109, 117, 136, 180, 197, 201, 210, 298, 341, 516, 517, 551, 595, 611]}}, "density_of_states": {"bin_width_cm-1": 40, "percent_of_modes": [2, 12, 11, 8, 11, 13, 3, 5, 2, 1, 0, 2, 3, 6, 8, 3, 2], "percent_imaginary": 6.8}, "mean_frequency_cm-1": null, "zero_point_energy_meV_per_atom": null, "vibrational_entropy_J_per_K_mol_atoms": null, "isochoric_heat_capacity_J_per_K_mol_atoms": null}, "structure": {"cell": {"a": 6.435, "b": 7.603, "c": 3.934}, "sites": [["Cu", "2a", 0, 0, 0], ["Ru", "2b", 0, 0.5, 0.0635], ["F", "2b", 0, 0.5, 0.5636], ["F", "4c", 0.199, 0, 0.5611], ["F", "4d", 0, 0.2446, 0.0835]], "relaxed_in": "r²SCAN", "starting_structure": "a calculated one from the Alexandria database"}, "ground_state": {"method": "r²SCAN", "program": "our DFT code", "energy_above_hull_meV_per_atom": 90, "magnetic_order": "ferromagnetic"}, "notes_on_the_results": {"notes": ["The imaginary modes weren't calculated again with more k-points, although too few can make one where the bands are steep.", "There are imaginary modes at 4 of the 5 wavevectors that were calculated. The lowest calculated mode is 126i cm⁻¹ at q = (1/2, 0, 1/2). It has 97% of its kinetic energy on F, and moves the atoms mostly along a. F moves furthest. So in r²SCAN the crystal would distort at 0 K, but that functional can invent such a mode in a magnetic metal. In our test it gave a stable ferromagnet (hcp Co) a mode of about 250i cm⁻¹ in two codes, where PBEsol has a real one at 266 cm⁻¹.", "The sums over the modes don't count as values, since they need every mode to be real. With every imaginary mode, which is 6.8% of all, taken as a real one of the same size, the sums over the zone give a mean frequency of 252 cm⁻¹, a zero-point energy of 46.9 meV per atom, and at 298 K an entropy of 30.0 and a heat capacity of 21.3 J/(K·mol of atoms). The lowest gap in the spectrum runs from 374 to 456 cm⁻¹.", "It's calculated as a metal, without LO–TO splitting, so if the real crystal has a gap, the top of each band of modes may be too low.", "The forces are those of its calculated ferromagnetic order at 0 K.", "The remaining notes are on the crystal's structure and ground state.", "The ground state leaves out spin–orbit coupling, which is strong on Ru, and can change or remove the moments, and with them the order and any gap."]}, "run_times": {"this_property": ["Our DFT code, r²SCAN single point, 59 runs (spin-polarised): from 22 s (7 atoms, 960 k-points) to 3.9 min (14 atoms, 480 k-points) on 16 vCPUs, summing to 1.7 h.", "phonopy, phonon spectrum and thermal properties from given force constants (7 atoms): 2 s on 4 vCPUs (AMD EPYC).", "phonopy, phonon density of states from given force constants (7 atoms): 2 s on 4 vCPUs (AMD EPYC).", "phonopy, phonon dispersion from given force constants (7 atoms): 1 s on 4 vCPUs (AMD EPYC).", "Together these used 27 vCPU-hours."]}}